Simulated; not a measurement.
{"formula": "NbWMo", "space_group": "C2/m", "property": "Bader charges", "method": {"name": "r²SCAN, with Bader's analysis of the density", "program": "our DFT code", "known_error": "In our tests on over 100 crystals, our DFT code's and VASP's mean charges of an element differed by 0.01 e in the median, and by about 0.3 e at most, in perchlorates, where our DFT code's match a calculation with all the electrons."}, "notes": ["A Bader charge is not an oxidation state: in a salt it's usually smaller, and in an alloy it also counts how the atoms share the space.", "Our own script averages the atoms' charges, and gives any maximum of the density on a bond between two like atoms of a non-metal or metalloid to those atoms.", "Electrons between the atoms, as in an electride, count as an atom's unless the density has a maximum there.", "The values leave out spin–orbit coupling."], "caution": "The crystal's structure or ground state is in some doubt; see the notes after the results.", "values": {"mean_charges_e": {"Nb": 0.63, "W": -0.46, "Mo": -0.17}, "mean_basin_volumes_Å3": {"Nb": 14.4, "W": 18.3, "Mo": 16.5}}, "structure": {"cell": {"a": 9.599, "b": 4.521, "c": 5.559, "beta": 125.28}, "sites": [["Nb", "4i", 0.1683, 0, 0.0822], ["W", "4i", 0.1643, 0, 0.5772], ["Mo", "4i", 0.4968, 0, 0.7463]], "relaxed_in": "r²SCAN", "starting_structure": "a calculated one from the Alexandria database"}, "ground_state": {"method": "r²SCAN", "program": "our DFT code", "energy_above_hull_meV_per_atom": 37, "magnetic_order": "none"}, "notes_on_the_results": {"notes": ["The remaining notes are on the crystal's structure and ground state.", "Another structure of this formula, one from Alexandria in space group I4mm, lies 23 meV per atom below the crystal."]}, "run_times": {"this_property": ["Our DFT code, r²SCAN single point with Bader charges (6 atoms, 972 k-points): 55 s on 4 vCPUs (Intel Xeon)."]}}